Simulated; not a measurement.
{"series": "Binding of L, with a charge of −2, to give Ga(III) with 2 × L, at a net charge of −1", "what_changes": "the ligand L", "about": "These values are gathered from the members' own records, and the series may have further members that aren't given here. A pair of members is compared in the methods that have both. The methods disagree on it if two put it in opposite orders, each by more than any stated margin, and it's otherwise too close to tell if one is within that margin. Signs are counted likewise. A percentage is null where the mean size is within the margin. Agreement between methods doesn't show that they're right.", "quantities": [{"quantity": "log₁₀ K of binding, with 12 outer waters", "methods_and_checks": ["Single points in def2-TZVPD and SMD water, with any CCSD(T) in a local approximation (DLPNO) and near its basis limit, on B3LYP-D4's structures and vibrations of the lowest forms that a learned potential proposed, at 25 °C. Any CCSD(T) has ωB97M-V's outer waters. All methods share their arrangements, which scatter by about 6 kJ/mol a solute, so small differences between members may be chance. Against 553 binding constants that were measured, or follow from measured constants, ωB97M-V's values with 12 outer waters were 2.5 powers of ten off on average (50% of their mean size), with a mean error of +1.8. The other methods' average misses were: PBE0-D3(BJ) 3.3, r²SCAN-D4 2.9, CCSD(T) 2.5 (on 131). Between like-charged cases that differ only in the ion or the ligand, the 2741 changes were off by 67% of their measured mean size, and 92% of the 1754 of a power of ten or more had the right sign. Within one oxidation state, the 2708 changes were off by 67% of their measured mean size, and 92% of the 1736 of a power of ten or more had the right sign. The check of ωB97M-V, whose marks were 2 powers of ten, 50% and 85%, was missed."], "members": [{"member": "catecholate, as C₆H₄O₂²⁻", "note": "[Ga(C₆H₄O₂)(H₂O)₄]⁺ + C₆H₄O₂²⁻ ⇌ [Ga(C₆H₄O₂)₂(H₂O)]⁻ + 3 H₂O.", "ωB97M-V": 18.0, "PBE0-D3(BJ)": 19.1, "r²SCAN-D4": 15.0}, {"member": "malonate, as C₃H₂O₄²⁻", "note": "[Ga(C₃H₂O₄)(H₂O)₄]⁺ + C₃H₂O₄²⁻ ⇌ [Ga(C₃H₂O₄)₂(H₂O)₂]⁻ + 2 H₂O.", "ωB97M-V": 8.6, "PBE0-D3(BJ)": 8.4, "r²SCAN-D4": 7.6}, {"member": "oxalate, as C₂O₄²⁻", "note": "[Ga(C₂O₄)(H₂O)₄]⁺ + C₂O₄²⁻ ⇌ [Ga(C₂O₄)₂(H₂O)₂]⁻ + 2 H₂O.", "ωB97M-V": 6.3, "PBE0-D3(BJ)": 6.1, "r²SCAN-D4": 4.8, "CCSD(T)": 7.4}], "agreement": {"margin": 0.5, "all methods": {"on_each_member's_sign": {"agree": 3, "disagree": 0}, "on_each_pair's_order": {"agree": 3, "disagree": 0}}, "PBE0-D3(BJ) against ωB97M-V": {"on_each_member's_sign": {"agree": 3, "disagree": 0}, "on_each_pair's_order": {"agree": 3, "disagree": 0}, "mean_difference": 0.233, "mean_absolute_difference_as_percent_of_the_mean_size": 4.6, "mean_absolute_difference_in_changes_between_members_as_percent_of_their_mean_size": 11.1}, "r²SCAN-D4 against ωB97M-V": {"on_each_member's_sign": {"agree": 3, "disagree": 0}, "on_each_pair's_order": {"agree": 3, "disagree": 0}, "mean_difference": -1.83, "mean_absolute_difference_as_percent_of_the_mean_size": 16.7, "mean_absolute_difference_in_changes_between_members_as_percent_of_their_mean_size": 17.1}}}, {"quantity": "log₁₀ K of binding, with no outer waters", "methods_and_checks": ["Single points in def2-TZVPD and SMD water, with any CCSD(T) in a local approximation (DLPNO) and near its basis limit, on B3LYP-D4's structures and vibrations of the lowest forms that a learned potential proposed, at 25 °C. Each species' form was chosen by ωB97M-V, allowing for outer waters, and so needn't be its lowest without them, or in another method. Against 553 binding constants that were measured, or follow from measured constants, ωB97M-V's values with no outer waters were 9.3 powers of ten off on average (185% of their mean size), with a mean error of +9.3. The other methods' average misses were: PBE0-D3(BJ) 10.0, r²SCAN-D4 10.1, LC-ωPBE-D3(BJ) 10.4, CCSD(T) 9.1 (on 188). Between like-charged cases that differ only in the ion or the ligand, the 2741 changes were off by 121% of their measured mean size, and 93% of the 1754 of a power of ten or more had the right sign. Within one oxidation state, the 2708 changes were off by 120% of their measured mean size, and 93% of the 1736 of a power of ten or more had the right sign. The check of ωB97M-V, whose marks were 2 powers of ten, 50% and 85%, was missed."], "members": [{"member": "catecholate, as C₆H₄O₂²⁻", "note": "[Ga(C₆H₄O₂)(H₂O)₄]⁺ + C₆H₄O₂²⁻ ⇌ [Ga(C₆H₄O₂)₂(H₂O)]⁻ + 3 H₂O.", "ωB97M-V": 34.8, "PBE0-D3(BJ)": 35.1, "r²SCAN-D4": 33.4, "LC-ωPBE-D3(BJ)": 36.6}, {"member": "malonate, as C₃H₂O₄²⁻", "note": "[Ga(C₃H₂O₄)(H₂O)₄]⁺ + C₃H₂O₄²⁻ ⇌ [Ga(C₃H₂O₄)₂(H₂O)₂]⁻ + 2 H₂O.", "ωB97M-V": 20.4, "PBE0-D3(BJ)": 20.3, "r²SCAN-D4": 20.4, "LC-ωPBE-D3(BJ)": 20.7}, {"member": "oxalate, as C₂O₄²⁻", "note": "[Ga(C₂O₄)(H₂O)₄]⁺ + C₂O₄²⁻ ⇌ [Ga(C₂O₄)₂(H₂O)₂]⁻ + 2 H₂O.", "ωB97M-V": 20.5, "PBE0-D3(BJ)": 20.2, "r²SCAN-D4": 20.2, "LC-ωPBE-D3(BJ)": 20.8, "CCSD(T)": 21.7}], "agreement": {"margin": 0.5, "all methods": {"on_each_member's_sign": {"agree": 3, "disagree": 0}, "on_each_pair's_order": {"agree": 2, "disagree": 0, "too_close_to_tell": 1}}, "PBE0-D3(BJ) against ωB97M-V": {"on_each_member's_sign": {"agree": 3, "disagree": 0}, "on_each_pair's_order": {"agree": 2, "disagree": 0, "too_close_to_tell": 1}, "mean_difference": -0.0333, "mean_absolute_difference_as_percent_of_the_mean_size": 0.9, "mean_absolute_difference_in_changes_between_members_as_percent_of_their_mean_size": 4.2}, "r²SCAN-D4 against ωB97M-V": {"on_each_member's_sign": {"agree": 3, "disagree": 0}, "on_each_pair's_order": {"agree": 2, "disagree": 0, "too_close_to_tell": 1}, "mean_difference": -0.567, "mean_absolute_difference_as_percent_of_the_mean_size": 2.2, "mean_absolute_difference_in_changes_between_members_as_percent_of_their_mean_size": 9.7}, "LC-ωPBE-D3(BJ) against ωB97M-V": {"on_each_member's_sign": {"agree": 3, "disagree": 0}, "on_each_pair's_order": {"agree": 2, "disagree": 0, "too_close_to_tell": 1}, "mean_difference": 0.8, "mean_absolute_difference_as_percent_of_the_mean_size": 3.2, "mean_absolute_difference_in_changes_between_members_as_percent_of_their_mean_size": 10.4}}}, {"quantity": "the product's shortest bond from the centre to that ligand, in Å", "methods_and_checks": ["B3LYP-D4 in C-PCM water, with no outer waters. Each species' form was chosen by ωB97M-V, allowing for outer waters, and so needn't be its lowest without them, or in another method."], "members": [{"member": "catecholate, as C₆H₄O₂²⁻", "note": "In [Ga(C₆H₄O₂)₂(H₂O)]⁻.", "B3LYP-D4": 1.91}, {"member": "malonate, as C₃H₂O₄²⁻", "note": "In [Ga(C₃H₂O₄)₂(H₂O)₂]⁻.", "B3LYP-D4": 1.941}, {"member": "oxalate, as C₂O₄²⁻", "note": "In [Ga(C₂O₄)₂(H₂O)₂]⁻.", "B3LYP-D4": 1.956}]}]}